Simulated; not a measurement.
{"formula": "Cs2SrPbF6", "space_group": "Fm-3m", "property": "refractive index and optical absorption", "method": {"name": "r²SCAN with spin–orbit coupling, by independent particles, with the shift that would give HSE06's gap without the coupling, and without excitons, local fields or phonons", "program": "dft", "known_error": "In our tests it missed 15 measured gaps of compounds of Tl, Pb or Bi by 0.4 eV on average, mostly too low, and eight refractive indices were 4% too high."}, "notes": ["Each transition is smeared by 0.1 eV, which limits how well an onset is placed.", "In our tests on five halides of Tl or Pb, HSE06's gap with the coupling was 0.4 to 1.0 eV narrower than the measured one.", "The remaining notes are on the crystal's structure and ground state.", "Without spin–orbit coupling, the gap in r²SCAN of a halide of Tl or Pb is typically about 10% too narrow.", "With spin–orbit coupling a gap in r²SCAN is usually too narrow, so it needn't be nearer the real one than the gap without."], "values": {"refractive_index_at_long_wavelengths": 1.58, "electronic_permittivity": 2.48, "refractive_index_at_589_nm": 1.59, "abbe_number": 44, "onset_of_direct_absorption_at_1_per_μm_eV": 5.69, "onset_above_band_gap_eV": 0.06, "onset_of_direct_absorption_at_10_per_μm_eV": 5.73, "direct_absorption_at_589_nm_per_μm": 0, "efficiency_of_an_ideal_solar_cell_0.5_μm_thick_by_direct_absorption_percent": 0.0}, "structure": {"cell": {"a": 9.601}, "sites": [["Cs", "8c", 0.25, 0.25, 0.25], ["Sr", "4a", 0, 0, 0], ["Pb", "4b", 0.5, 0.5, 0.5], ["F", "24e", 0.2477, 0, 0]], "relaxed_in": "r²SCAN", "starting_structure": "a calculated one from the Alexandria database"}, "ground_state": {"method": "r²SCAN", "program": "dft", "energy_above_hull_meV_per_atom": 18, "magnetic_order": "none"}, "notes_on_the_results": {"notes": ["Every transition is moved up by 0.83 eV, which without the coupling would make the least direct gap 6.42 eV, as in HSE06. The coupling narrows r²SCAN's least direct gap by 0.73 eV, to 4.86 eV, which the shift makes 5.69 eV. It narrows r²SCAN's band gap by 0.51 eV, and the same change turns the 6.15 eV in HSE06 into 5.63 eV.", "Up to 13 eV, the mean ε₂, smoothed by 0.1 eV, has 7 peaks, of which the lowest in energy and the most prominent are 2.1 at 5.9 eV, 1.6 at 7.2 eV, 1.8 at 8.1 eV and 2.0 at 9.4 eV.", "Without the coupling, by the same functional and shift, absorption would reach 1 per μm at 6.42 eV, which is 0.27 eV above its band gap of 6.15 eV; the index at 589 nm would be 1.58; the Abbe number would be 49.2; a film's efficiency would be 0.0%."]}, "run_times": {"this_property": ["r²SCAN single point (10 atoms, 4×4×4 k-mesh): 10 s on 4 vCPUs (Intel Xeon).", "HSE06 single point with band energies (10 atoms, 3×3×3 k-mesh, bands at 4 k-points): 6 s on 16 vCPUs (AMD EPYC).", "r²SCAN+SOC single point with band energies (10 atoms, 4×4×4 k-mesh, with a search for the band edges over many further k-points): 7 s on 16 vCPUs (AMD EPYC).", "r²SCAN+SOC single point with independent-particle optics (10 atoms, 4×4×4 k-mesh, 24×24×24 k-mesh for the optics, 186 bands): 8.1 min on 16 vCPUs (Intel Xeon).", "r²SCAN single point with independent-particle optics (10 atoms, 4×4×4 k-mesh, 24×24×24 k-mesh for the optics, 93 bands): 50 s on 16 vCPUs (Intel Xeon).", "r²SCAN single point with independent-particle optics (10 atoms, 4×4×4 k-mesh, 93 bands, k·p interpolation between the k-points): 30 s on 4 vCPUs (Intel Xeon).", "Together these used 2.5 vCPU-hours."]}}